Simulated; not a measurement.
{"formula": "Sc2Mo3Si4", "space_group": "P2_1/c", "property": "Bader charges", "method": {"name": "r²SCAN, with Bader's analysis of the density", "program": "our DFT code", "known_error": "In our tests on over 100 crystals, our DFT code's and VASP's mean charges of an element differed by 0.01 e in the median, and by about 0.3 e at most, in perchlorates, where our DFT code's match a calculation with all the electrons."}, "notes": ["Sites are numbered by element in the order of the structure's list, and are given only where an element's atoms differ by 0.05 e or more.", "A Bader charge is not an oxidation state: in a salt it's usually smaller, and in an alloy it also counts how the atoms share the space.", "Our own script averages the atoms' charges, and gives any maximum of the density on a bond between two like atoms of a non-metal or metalloid to those atoms.", "Electrons between the atoms, as in an electride, count as an atom's unless the density has a maximum there."], "caution": "The crystal's structure or ground state is in some doubt; see the notes after the results.", "values": {"mean_charges_e": {"Sc": 1.52, "Mo": 0.14, "Si": -0.87}, "charges_of_unlike_sites_e": {"Mo1": 0.2, "Mo2": 0.11, "Si1": -0.8, "Si2": -0.94}, "mean_basin_volumes_Å3": {"Sc": 10.7, "Mo": 16.4, "Si": 17.4}}, "structure": {"cell": {"a": 6.688, "b": 6.75, "c": 6.55, "beta": 108.75}, "sites": [["Sc", "4e", 0.3079, 0.1711, 0.4381], ["Mo", "2a", 0, 0, 0], ["Mo", "4e", 0.2537, 0.6649, 0.2523], ["Si", "4e", 0.0013, 0.131, 0.629], ["Si", "4e", 0.4144, 0.5393, 0.6386]], "relaxed_in": "r²SCAN", "starting_structure": "a calculated one from the Alexandria database"}, "ground_state": {"method": "r²SCAN", "program": "our DFT code", "energy_above_hull_meV_per_atom": 13, "magnetic_order": "none"}, "notes_on_the_results": {"notes": ["The remaining notes are on the crystal's structure and ground state.", "The crystal lies 13 meV per atom above another structure of this formula, one from the Materials Project in space group Pnma."]}, "run_times": {"this_property": ["Our DFT code, r²SCAN single point with Bader charges (18 atoms, 336 k-points): 27 s on 16 vCPUs (AMD EPYC)."]}}